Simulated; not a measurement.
{"formula": "SrMg2InGe", "space_group": "I4mm", "property": "surface energy and work function", "of": {"face": "(0 0 1)", "terminations": ["Sr, with Ge at 1.31 Å beneath it as cut", "In, with 2 Mg at 1.81 Å beneath it as cut"]}, "method": {"name": "r²SCAN on a slab", "program": "dft", "known_error": "In our r²SCAN tests, work functions were 0.2 eV too low on average and up to 0.7 (37 faces of 16 crystals), and five elements' mean surface energies within 21% of measurement; compounds' are untested."}, "notes": ["The surface stress is rough: in our test on one face of a metal, it went from 0.8 to 1.9 N/m with the mesh and the thickness.", "The cut breaks 19.1 Sr–In (3.52 Å), 19.1 Sr–Mg (3.94 Å) and 4.8 In–Ge (2.71 Å) bonds per nm², for the two new faces together.", "The slab's two sides differ, so its energy and stress are their means, and any pair of numbers is in the order of the terminations.", "The slab is bare and stoichiometric. A learned potential (PET-OMat) chose its cut and starting positions, from which r²SCAN relaxed it, with its middle held. A reconstruction may have been missed, and no other thickness was tried."], "structure": {"cell": {"a": 4.573, "c": 12.198}, "sites": [["Sr", "2a", 0, 0, 0], ["Mg", "4b", 0, 0.5, 0.2366], ["In", "2a", 0, 0, 0.3854], ["Ge", "2a", 0, 0, 0.6074]], "relaxed_in": "r²SCAN", "starting_structure": "a calculated one from the Open Quantum Materials Database", "slab": {"atoms": 15, "thickness_A": 18.3, "surface_cell": {"a": 4.57, "b": 4.57, "gamma": 90.0}}}, "values": {"mean_surface_energy_J_per_m2": 0.94, "work_function_eV": [2.03, 4.4], "mean_tensile_surface_stress_averaged_over_directions_N_per_m": 1.1, "outer_atoms_move_out_from_slab_middle_A": [{"Sr": -0.23}, {"In": 0.16}]}, "ground_state": {"method": "r²SCAN", "program": "dft", "energy_above_hull_meV_per_atom": 14, "magnetic_order": "none"}, "notes_on_the_results": {"notes": ["Another cut of this face gives 0.91 J/m², as the mean of its two sides."]}, "run_times": {"this_property": ["The learned potential PET-OMat, first guess at the structure, which DFT may not use (5 atoms): 9 s on 4 vCPUs (AMD EPYC).", "The learned potential PET-OMat, screening and relaxations of candidate slabs, 3 runs (at most 112 atoms): from 37 s (1 face) to 2.8 min (12 faces) on 16 vCPUs, summing to 4.1 min.", "r²SCAN relaxation in a fixed cell, 5 runs (cell with vacuum): from 23 s (15 atoms, 64 k-points, 5 steps) to 2.6 min (40 atoms, 24 k-points, 5 steps) on 16 vCPUs (Intel Xeon), summing to 6.3 min.", "r²SCAN single point, 6 runs: from 54 s (10 atoms, 768 k-points) to 2.2 min (40 atoms, 48 k-points, cell with vacuum) on 16 vCPUs (Intel Xeon), summing to 8.9 min.", "r²SCAN single point, 4 runs: from 69 s to 2.0 min (both of those: 5 atoms, 1,584 k-points) on 4 vCPUs (Intel Xeon), summing to 6.0 min.", "Together these used 5.6 vCPU-hours.", "These runs were for 5 cuts of its faces together."]}}